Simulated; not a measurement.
{"material": "amorphous Si₈₀Al₂₀ oxynitride with 73% N", "family": "silicate glasses and oxynitrides", "design": {"base": "Si", "second": "Al", "second_percent": 20, "third": null, "third_percent": 0, "fourth": null, "fourth_percent": 0, "nitrogen": 73}, "nominal_atomic_percent": {"Al": 8.36, "N": 42.48, "O": 15.71, "Si": 33.45}, "method": "One cell of this glass, which learned potentials quenched from the melt and DFT then relaxed. One cell's values scatter about the glass's. Springs kept the hot anions from pairing. So fast a quench leaves more disorder than a real glass has, and the composition may really crystallise or unmix. VASP then calculated the cells in r²SCAN+rVV10 at one k-point, without spin. A cell counts as relaxed if no force is over 0.15 eV/Å. A learned potential proposes how the ions follow a strain or a field, and directions in which it slides are pinned. That can leave one cell's modulus a fifth too high. The moduli are Voigt's averages, an upper bound. Neighbours are counted within 1.32 times the cation's usual distance to its three nearest anions, and their means are over the cations. The mean bond length averages each kind of bond's median. The formation energy is from the elements' crystals and molecules, whose runs had their own cutoff and k-meshes, with no correction. The electrons' responses are plain r²SCAN's. The spectrum is of independent electrons on a finer mesh, with the empty bands raised by HSE06's shift. Tauc's line is fitted where α is 30,000 to 200,000 per cm, and no gap is given where it ends well below the cells' lowest transitions. The index is at 633 nm, from ε∞ in a finite field, with that spectrum's dispersion.", "check_against_measurements": {"summary": "Against measurements on dense films and bulk glasses of oxides and oxynitrides, this method's mean error, and its root-mean-square error in a change, were: density 1% low and 5% (45 cases); Young's modulus 18% low and 21% (29 cases); index 1% high and 3% (34 cases); dielectric constant κ 3% low and 37% (76 cases); Tauc gap 13% low and 23% (31 cases, and 1 with no value). Over amorphous materials of all sorts, they were 1% high and 2% for 50 bond lengths, and 1% high and 13% for 53 coordination numbers. No formation energy or thermal conductivity was compared.", "properties": {"density": {"bar": "met", "least_change_taken_as_resolved": "12%"}, "Young's modulus": {"bar": "missed, with an error in a change of 21% (23% among films), against a bar of 11% and 64% for predicting no change", "least_change_taken_as_resolved": "26%"}, "refractive index": {"bar": "missed, with an error in a change of 4.1% among films, against a bar of 3.5% and 19% for predicting no change", "least_change_taken_as_resolved": "7%"}, "dielectric constant κ": {"bar": "missed, with an error in a change of 37% (45% among films), against a bar of 15% and 90% for predicting no change", "least_change_taken_as_resolved": "45%"}, "Tauc gap": {"bar": "missed, with an error in a change of 23%, against a bar of 9% and 39% for predicting no change", "least_change_taken_as_resolved": "26%"}, "mean bond length": {"bar": "missed, with an error in a change of 2.7% among films, against a bar of 2% and 22% for predicting no change", "least_change_taken_as_resolved": "4%"}, "mean coordination number": {"bar": "missed, with an error in a change of 13% (15% among films), against a bar of 10% and 69% for predicting no change", "least_change_taken_as_resolved": "17%"}}}, "atoms_in_the_cell": {"Al": 8, "N": 42, "O": 15, "Si": 33}, "density_g_per_cm3": 2.882, "youngs_modulus_gpa": 193.285, "mean_coordination": 4.098, "mean_bond_length_angstrom": 1.761, "formation_energy_ev_per_atom": -1.553, "static_dielectric_constant": 7.37, "refractive_index": 1.894, "tauc_gap_ev": 4.885, "bulk_modulus_gpa": 130.816, "shear_modulus_gpa": 77.083, "electronic_dielectric_constant": 3.499, "hse06_gap_between_levels_at_gamma_ev": 4.168, "failures": [], "structure_from_the_learned_potential": {"cubic_cell_side_angstrom": 10.457, "positions_angstrom": {"Al": [[7.103, 1.06, 1.637], [9.235, 5.199, 2.111], [5.504, 8.762, 2.377], [4.11, 5.797, 1.535], [3.581, 2.093, 6.003], [4.683, 9.946, 7.743], [7.702, 6.025, 9.574], [2.592, 5.311, 5.023]], "N": [[9.269, 8.821, 1.093], [1.095, 5.02, 6.114], [9.999, 0.331, 5.103], [4.253, 7.909, 1.086], [10.395, 7.061, 8.117], [6.834, 7.442, 10.376], [4.077, 3.456, 8.973], [8.992, 9.027, 6.842], [5.124, 10.168, 3.385], [6.76, 4.394, 9.615], [3.221, 1.507, 2.429], [8.525, 0.752, 2.774], [8.093, 9.747, 9.254], [2.978, 4.38, 0.91], [5.791, 0.886, 8.3], [3.274, 1.005, 7.863], [8.886, 6.528, 5.7], [0.609, 2.1, 7.443], [2.318, 7.15, 7.81], [2.477, 5.906, 3.047], [4.983, 5.618, 7.668], [3.851, 6.534, 5.679], [8.955, 4.045, 6.689], [2.101, 1.516, 5.121], [1.64, 8.593, 2.251], [1.419, 7.919, 10.333], [0.682, 9.959, 8.464], [10.149, 2.72, 4.764], [6.488, 5.274, 5.278], [6.958, 9.594, 1.507], [5.919, 2.25, 2.417], [5.573, 5.15, 2.561], [4.615, 8.263, 8.549], [7.75, 6.391, 7.826], [9.359, 3.447, 9.471], [8.782, 8.635, 3.916], [7.387, 1.717, 10.416], [1.319, 4.77, 9.098], [8.65, 1.26, 7.894], [8.007, 3.88, 1.579], [1.939, 2.057, 10.047], [4.971, 1.575, 4.997]], "O": [[4.666, 5.931, 10.155], [4.49, 1.401, 0.092], [0.004, 6.774, 2.173], [4.842, 9.477, 6.109], [5.848, 7.564, 3.581], [0.363, 4.408, 1.313], [1.892, 3.548, 3.42], [2.732, 10.138, 0.364], [8.059, 6.273, 3.103], [9.927, 5.139, 3.889], [7.2, 10.336, 5.302], [3.821, 3.969, 5.647], [9.268, 5.823, 0.08], [0.621, 1.324, 2.729], [0.574, 7.385, 4.524]], "Si": [[1.602, 1.094, 8.511], [6.444, 3.771, 2.2], [4.743, 1.361, 3.285], [1.856, 4.521, 2.135], [7.781, 8.835, 0.174], [5.165, 7.557, 10.01], [8.482, 9.524, 2.496], [8.705, 9.709, 5.305], [9.457, 2.775, 7.85], [10.141, 4.315, 5.357], [5.21, 4.73, 9.075], [7.343, 0.84, 8.976], [1.16, 8.187, 8.64], [2.675, 8.63, 0.887], [1.396, 7.214, 3.173], [4.485, 1.759, 8.946], [7.842, 5.386, 6.44], [9.364, 10.126, 8.114], [3.963, 7.047, 7.372], [3.015, 1.227, 0.75], [10.374, 4.651, 10.087], [2.56, 3.714, 9.821], [0.532, 1.573, 5.784], [9.754, 1.38, 3.718], [4.913, 5.223, 6.014], [1.945, 1.886, 3.471], [9.38, 6.985, 4.179], [5.589, 10.397, 5.025], [7.858, 3.31, 10.373], [0.3, 8.104, 1.155], [1.156, 5.856, 7.642], [6.477, 6.12, 3.689], [9.003, 7.371, 7.181]]}}, "structure_relaxed_by_dft": {"cubic_cell_side_angstrom": 10.433, "positions_angstrom": {"Al": [[7.084, 1.06, 1.628], [9.218, 5.192, 2.104], [5.482, 8.736, 2.38], [4.1, 5.789, 1.528], [3.577, 2.073, 5.999], [4.661, 9.921, 7.716], [7.683, 6.005, 9.557], [2.581, 5.276, 4.997]], "N": [[9.243, 8.797, 1.085], [1.093, 5.007, 6.1], [9.977, 0.326, 5.085], [4.242, 7.887, 1.093], [10.368, 7.048, 8.102], [6.811, 7.415, 10.358], [4.067, 3.446, 8.946], [8.982, 9.0, 6.821], [5.087, 10.144, 3.372], [6.742, 4.373, 9.608], [3.21, 1.53, 2.426], [8.494, 0.753, 2.765], [8.072, 9.707, 9.223], [2.977, 4.372, 0.912], [5.776, 0.876, 8.275], [3.267, 1.004, 7.834], [8.862, 6.51, 5.68], [0.613, 2.102, 7.429], [2.317, 7.141, 7.786], [2.486, 5.909, 3.037], [4.982, 5.605, 7.645], [3.835, 6.507, 5.656], [8.928, 4.023, 6.671], [2.096, 1.505, 5.114], [1.633, 8.592, 2.257], [1.421, 7.908, 10.313], [0.687, 9.94, 8.443], [10.118, 2.714, 4.751], [6.474, 5.248, 5.257], [6.93, 9.577, 1.493], [5.897, 2.248, 2.4], [5.56, 5.148, 2.548], [4.599, 8.248, 8.53], [7.732, 6.369, 7.81], [9.347, 3.443, 9.449], [8.768, 8.611, 3.895], [7.379, 1.7, 10.388], [1.322, 4.77, 9.079], [8.634, 1.256, 7.88], [7.997, 3.863, 1.584], [1.936, 2.054, 10.024], [4.973, 1.566, 4.996]], "O": [[4.647, 5.915, 10.126], [4.49, 1.396, 0.096], [0.004, 6.76, 2.181], [4.814, 9.43, 6.088], [5.846, 7.559, 3.594], [0.366, 4.395, 1.313], [1.891, 3.561, 3.435], [2.735, 10.121, 0.361], [8.037, 6.26, 3.088], [9.903, 5.124, 3.874], [7.178, 10.29, 5.286], [3.809, 3.943, 5.641], [9.244, 5.819, 0.089], [0.614, 1.342, 2.705], [0.575, 7.375, 4.528]], "Si": [[1.599, 1.098, 8.496], [6.426, 3.766, 2.191], [4.729, 1.364, 3.284], [1.858, 4.523, 2.134], [7.76, 8.806, 0.17], [5.145, 7.538, 9.988], [8.456, 9.502, 2.486], [8.689, 9.676, 5.286], [9.44, 2.77, 7.83], [10.114, 4.306, 5.346], [5.2, 4.717, 9.052], [7.33, 0.826, 8.95], [1.162, 8.172, 8.617], [2.669, 8.618, 0.896], [1.41, 7.218, 3.186], [4.48, 1.755, 8.926], [7.823, 5.368, 6.422], [9.347, 10.099, 8.09], [3.958, 7.036, 7.341], [3.008, 1.235, 0.753], [10.354, 4.65, 10.065], [2.556, 3.712, 9.799], [0.53, 1.565, 5.773], [9.726, 1.377, 3.703], [4.899, 5.204, 5.992], [1.936, 1.893, 3.471], [9.361, 6.964, 4.158], [5.568, 10.359, 5.009], [7.85, 3.293, 10.354], [0.301, 8.088, 1.159], [1.154, 5.844, 7.621], [6.461, 6.105, 3.685], [8.976, 7.349, 7.162]]}}, "run_times": ["melt and quench on the learned potential PET-MAD-S 1.6 (with VASP's single points, to correct its pressure), 6 runs (98 to 103 atoms): 2,912 to 7,183 s each on 4 vCPUs (AMD EPYC, Intel Xeon).", "r²SCAN+rVV10 relaxation in VASP, 6 runs (98 to 103 atoms): 190 to 363 s each on 16 vCPUs (AMD EPYC, Intel Xeon).", "r²SCAN response to a field in VASP, 4 runs (98 to 103 atoms): 586 to 820 s each on 16 vCPUs (AMD EPYC, Intel Xeon).", "r²SCAN+rVV10 force constants in VASP, 4 runs (98 to 103 atoms): 353 to 515 s each on 16 vCPUs (AMD EPYC, Intel Xeon).", "r²SCAN+rVV10 elastic constants in VASP, 6 runs (98 to 103 atoms): 376 to 889 s each on 16 vCPUs (AMD EPYC).", "HSE06 levels in VASP, 4 runs (98 to 103 atoms): 113 to 161 s each on 16 vCPUs (AMD EPYC).", "r²SCAN optical spectrum in VASP, 4 runs (98 to 103 atoms): 406 to 775 s each on 16 vCPUs (AMD EPYC, Intel Xeon)."]}